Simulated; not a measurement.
{"molecule": "SnCl(NH2)", "what": "The cross section and rate for the ionisation of amidochlorotin by electrons, with its polarisability, in the gas", "formula": "H2ClNSn", "ligands": {"NH2": "amido"}, "about": "Each species is calculated as one molecule in vacuum, in its lowest form found. Molecules are chosen to fill series, and some have never been made.", "series": ["The ions of MCl(NH2), in the gas", "The ions of Sn(NH2)X, in the gas", "The ions of SnClX, in the gas", "The ions of SnClₙ(NH2), in the gas", "The ions of SnCl₂₋ₙ(NH2)ₙ, in the gas", "The ions of SnCl(NH2)ₙ, in the gas"], "method": {"structure": "The lowest form found of the neutral, a singlet, from starts that the learned potential OrbMol-v2 proposed. It was relaxed in ωB97X-D3(BJ), in PySCF.", "cross_section": "The binary-encounter-Bethe (BEB) model of Kim and Rudd (Phys. Rev. A 50, 3954), a formula with no fitted constant, on the binding and kinetic energies of Hartree–Fock orbitals from PySCF 2.15.1. Those are in def2-TZVP. The level with the largest share (92%) of the orbital that ωB97X-D3(BJ)'s ion lacks is moved to ωB97M-V's vertical ionisation energy, as is any that lies above that, and the others keep Hartree–Fock's energies, which are often too deep. The rates depend strongly on those levels, so they're rougher than the peak. It's the total over all the ions that a collision gives, but leaves out excitation followed by autoionisation. Orbitals of like energies are listed together. Atoms beyond Ne have that basis uncontracted, and SBKJC core potentials, after Huo and Kim (Chem. Phys. Lett. 319, 576). Ionisation from those cores is left out.", "on_G₀W₀'s_levels": "The same sum, on ωB97X-D3(BJ)'s orbitals in that basis, with their binding energies from PySCF's G₀W₀ (density-fitted, by analytic continuation), and with no level moved. Each estimates a band of the photoelectron spectrum, without spin–orbit coupling, though beyond about 20 eV a real band often breaks up into satellites. Levels that DFT puts deeper than 40 eV only keep DFT's energies, and are marked so. A level's make-up is Löwdin's, in the free atoms' orbitals.", "dipole_and_polarisability": "ωB97M-V without its VV10 term, in PySCF, with all electrons in x2c-TZVPPall and diffuse functions. The polarisability is the electronic part alone, from the dipole in small static fields."}, "checks_against_measurements": ["On 13 measured peak cross sections of main-group molecules (etchants, CO2 and halides of Si, Ga, Ge and Sn), BEB on Hartree–Fock's levels is off by a mean of 1.54 Å² (20.6%), and it misses the limits that were set beforehand (20% in values, 50% in their differences, and 85% of those with the right sign). Its mean signed error is -9.8%, and its largest is 3.71 Å². Its differences between related molecules are 38% off, and 10 of the 11 that are clearly not zero have the right sign. On those 13, BEB on G₀W₀'s levels is off by 22.7%, and misses the limits too. On 7 more (alcohols, oxides of nitrogen and C2H2), which are too few to judge, the two are off by 12.5% and 20.6%, or 16.1% and 19.5% with a rough value for SiMe4.", "The rates, and the cross sections away from the peak, aren't checked.", "On 240 measured photoelectron bands up to 20 eV, of 50 small closed-shell molecules with no metal (matched in order), G₀W₀ is off by a mean of 0.24 eV (1.6%) and at most 1.0 eV, which passes the limit of 3% that was set beforehand. On 58 measured first bands of closed shells, many with heavy atoms, G₀W₀ is off by a mean of 0.15 eV (1.3%) and at most 0.5 eV, which passes the limit of 3% that was set beforehand. Radicals' aren't checked.", "On 16 measured polarisabilities (of hydrides, halides, three metallocenes and OsO4), ωB97M-V is off by a mean of 0.31 Å³ (3.6%), which passes the limit of 6% that was set beforehand, as do its trends. It had no case like this one, so this counts as unchecked."], "vertical_ionisation_energy_eV": {"ωB97M-V": 9.69, "PBE0-D3(BJ)": 9.55, "r²SCAN-D4": 9.46, "B2GP-PLYP-D3(BJ)": 9.7, "CCSD(T)": 9.75}, "Hartree–Fock_orbitals_[binding_eV,kinetic_eV,electrons]": [[9.7, 17.1, 2, "moved to the ionisation energy"], [10.9, 36.1, 2], [12.0, 22.4, 4], [13.5, 25.9, 2], [17.3, 23.4, 2], [17.7, 34.4, 2], [28.4, 15.2, 2], [30.3, 47.6, 2], [422.9, 601.9, 2]], "BEB_cross_section_Å²": {"10 eV": 0.0611, "12 eV": 0.586, "15 eV": 2.14, "20 eV": 4.52, "30 eV": 7.5, "50 eV": 9.59, "70 eV": 9.8, "100 eV": 9.25, "200 eV": 7.03, "500 eV": 3.98, "1000 eV": 2.38}, "its_peak": {"eV": 64, "Å²": 9.83}, "BEB_rate_coefficient_for_Maxwellian_electrons_m³_per_s": {"kT = 2 eV": {"value": 3.4e-16, "with_the_methods'_highest_and_lowest_ionisation_energies": [3.3e-16, 3.7e-16]}, "kT = 3 eV": {"value": 2.7e-15, "with_the_methods'_highest_and_lowest_ionisation_energies": [2.6e-15, 2.8e-15]}, "kT = 5 eV": {"value": 1.6e-14, "with_the_methods'_highest_and_lowest_ionisation_energies": [1.6e-14, 1.7e-14]}, "kT = 10 eV": {"value": 7.8e-14, "with_the_methods'_highest_and_lowest_ionisation_energies": [7.7e-14, 7.9e-14]}}, "on_G₀W₀'s_levels": {"G₀W₀_levels_[binding_eV,kinetic_eV,electrons,make-up]": [[9.8, 19.7, 2, "34% Sn 5s, 27% Cl 3p"], [10.0, 36.6, 2, "80% N 2p"], [11.3, 22.3, 4, "86% Cl 3p"], [12.7, 27.3, 2, "51% Cl 3p, 26% N 2p"], [16.3, 28.3, 4, "52% N 2p"], [24.0, 15.8, 2, "86% Cl 3s"], [26.2, 47.8, 2, "60% N 2s, 27% H 1s"], [391.8, 601.4, 2, "100% N 1s", "DFT's"]], "BEB_cross_section_Å²": {"10 eV": 0.044, "12 eV": 0.824, "15 eV": 2.58, "20 eV": 5.2, "30 eV": 8.44, "50 eV": 10.6, "70 eV": 10.8, "100 eV": 10.1, "200 eV": 7.64, "500 eV": 4.31, "1000 eV": 2.57}, "its_peak": {"eV": 62, "Å²": 10.8}, "BEB_rate_coefficient_for_Maxwellian_electrons_m³_per_s": {"kT = 2 eV": 4.2e-16, "kT = 3 eV": 3.2e-15, "kT = 5 eV": 1.9e-14, "kT = 10 eV": 8.8e-14}, "agreement": "Its first level, at 9.76 eV, is within 1% of ωB97M-V's vertical ionisation energy without its spin–orbit shift. Its peak is 10% above that on Hartree–Fock's levels, and its rate at kT = 3 eV is 20% above theirs."}, "in_ωB97M-V": {"dipole_moment_D": 3.1, "mean_polarisability_Å³": 9.87}, "atoms_in_ωB97X-D3(BJ)_Å": "Sn 0.000 0.000 0.000; Cl -1.395 -1.471 -1.233; N -1.427 0.410 1.337; H -2.349 0.002 1.300; H -1.319 1.039 2.118", "run_times": ["ωB97X-D3(BJ) relaxations of a neutral species, with its vibrations, and its single points in four functionals and with spin–orbit coupling, and its ions at that structure, its Hartree–Fock orbitals and its dipole in small fields, in PySCF (5 atoms): 247 s on 4 vCPUs (AMD EPYC).", "ωB97X-D3(BJ) single points of a neutral and its cation, with the neutral's Hartree–Fock orbitals and G0W0 levels, in PySCF (5 atoms): 34 s on 4 vCPUs (Intel Xeon)."]}